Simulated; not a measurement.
{"property": "capture of carriers at a defect's level", "host": "β-Ga₂O₃", "formula": "Ga2O3", "space_group": "C2/m", "defect": "F on a site of O next to Ge on a site of Ga", "symbol": "F_O–Ge_Ga", "level": "(+1/0)", "lies_on": "site 1 of Ga's 2 kinds (4 O at a mean 1.84 Å in the crystal) and site 1 of O's 3 kinds (3 Ga at a mean 1.91 Å in the crystal)", "series": ["Capture at the levels of F_O–Ge_Ga in β-Ga₂O₃", "Capture at the (+1/0) level of F_O in β-Ga₂O₃, alone and with a neighbouring defect", "Capture at the (+1/0) level of Ge_Ga in β-Ga₂O₃, alone and with a neighbouring defect"], "method": "Every value is calculated by DFT, and not measured, in our plane-wave PAW DFT code. Each is under its method's name: the screened hybrid HSE06; DD-r²SCAN, which is r²SCAN with a share of 1/ε∞ = 0.265 of unscreened exact exchange; the middle-range hybrid HISS; or plain r²SCAN, whose gap is too narrow. The cell has 170 sites, on r²SCAN's lattice, with one mean-value k-point and smooth cutoffs centred on 510 eV (HSE06 and HISS) and 570 eV (DD-r²SCAN and r²SCAN). Each charge's start came from a search of many sites, shapes and spins in r²SCAN and HSE06, on an earlier build. HSE06 relaxed those starts. To find two states that a downhill path joins, one charge's structure is then given the other charge and relaxed. Each method relaxed both states at those spins, and followed each along the line through the minima, with closed shells kept unpolarised. Lower electronic states were searched for at both minima's structures, and not at the other points. The points take a looser SCF tolerance than the default, which moved a test's energy by under 0.2 meV. Where the carrier leaves its orbital on the defect, the difference of the two curves is extended as a straight line. Levels have Kumagai and Oba's correction (Phys. Rev. B 89, 195205), and count from that method's own band edges. The ions beyond the cell are added, as a second vibration that a point charge displaces, to the relaxation energies, Huang–Rhys factors, light, barriers and cross-sections. Cross-sections follow Alkauskas, Yan and Van de Walle (Phys. Rev. B 90, 075202), on each method's anharmonic curves. All take HSE06's electron–phonon coupling with the bands within 26 meV of the edge, uncorrected for the cell's charge, and a point charge's Sommerfeld factor at HSE06's harmonic mean mass. That analysis is by our own code. There is no spin–orbit coupling, dispersion term, vibrational entropy or narrowing of the gap by vibrations.", "lab_check": {"result": "This kind missed most of the marks that were set before it was compared with measurements. Only its levels passed. The figures are HSE06's, mostly for Si, Ge and GaN, and no gate oxide or silicon nitride was checked.", "levels": "Passed in HSE06 and DD-r²SCAN, and missed in the other two. 55 of 57 were found, and missed by 0.13 eV on average (10% of the gap), and by up to 0.67. DD-r²SCAN's missed by 0.13, HISS's by 0.18 and r²SCAN's by 0.28. Differences within a host missed by 0.14 eV, which is 90% of their mean size, though those over 0.2 eV had the right sign in 93% of pairs. The only three in oxides (Ga₂O₃ and ZnO) were all about 0.4 eV too shallow (34 to 71% of their depth). HSE06's gaps of GaN and AlN are 8% too narrow, and the other hybrids' 5 to 16% too wide. Oxides' gaps may be further off.", "relaxation_energies": "Missed. 20 were too large by 0.17 eV on average (53% of the measured mean), as an offset and not a factor, and the other hybrids' were larger still. In GaN about 0.07 eV of that comes from how the measured ones are defined. Changes within a host were good to 28%, and those over 0.1 eV had the right sign in 96% of pairs. Ten phonon energies were 37% too low, largely as they leave out the ions beyond the cell.", "light": "Missed. All 16 energies were too low, by 0.45 eV on average (17%; DD-r²SCAN's missed by 12% and HISS's by 11%) and by up to 1.3 in ZnO, though changes over 0.2 eV within a host all had the right sign. Ten widths in GaN were within 11% on average, but their order was unreliable.", "cross_sections": "Missed badly. 30 of 44 got a value. The 16 that release under three times their relaxation energy were off by a median factor of 10, and by up to 10⁵. The other 14 were off by a median factor of about 6,000, and by up to 10¹⁰ or more, nearly all too low, as were all 7 at attractive centres.", "barriers": "Missed. The cross-sections' own had a value for only 11, which missed by 0.02 eV on average, or as much as their size. Of the 16 classical barriers on the curves, 8 were under 0.1 eV, and the rest were 0.12 to 2.3 eV. So a high barrier or a small cross-section here doesn't show that the real capture is slow."}, "known_error": "A random sample, of 69 levels of 25 defects, was repeated in HSE06 in a cell about twice as large, at one k-point. In gaps over 2 eV the levels moved by 0.3% of the gap on average, the relaxation energies by 1.5% of their mean and the barriers by 5% of theirs. In narrower gaps those were 1.3%, 7% and 27%, the last mostly in a few cases. Cross-sections typically moved under twofold, but at worst by over 10⁵ (in Ge). By the later, fuller set of those repeats, about one in nine distances between the minima, and one in seven Huang–Rhys factors, moved by 10% or more. Searching 26 crossings in all coordinates changed their barriers by about 20% of their mean, and lowered 5 by over 0.1 eV. In a small cell, VASP's HSE06 repeated 172 sums of the two relaxation energies to 0.3% of their mean in the wider gaps, and to 0.5% in the narrower. In one more it ended in another electronic state, and was 55% higher. A barrier that rests on an extended curve is rough. Searching 61 defects again, with three times the random moves, found a lower state at 7 of their 183 stable charges (4%).", "definitions": "Q is the mass-weighted distance along the straight line from the higher charge's minimum (x = 0) to the lower's (x = 1). A charge's relaxation energy is its energy at the other's structure above its own minimum. Its phonon energy is from the cell's curvature along Q about that minimum, and its Huang–Rhys factor counts the phonons in its relaxation. A barrier on the curves is the least classical energy at which the two states meet, with the carrier at its band's edge. Tunnelling or a crossing off the line can make a real activation energy far lower, and a repulsive centre's field adds to it. Marcus's is (released − λ)²/4λ, for the mean relaxation energy λ, where the two are within twofold. A capture is inverted if it releases more than the final charge's relaxation energy. Light's energies are vertical ones, between the level and that band's edge. They're given where they lie in the gap and both charges keep the carrier on the defect, and don't show that it glows. A width is at half height, for a Gaussian. It takes one vibration along the line for all those in the cell, and so is narrower than they would give wherever soft and stiff ones both take part. A cross-section is for direct capture by many phonons alone, into one final structure, and is the coefficient over √(3kT/m), with the density-of-states mass. It leaves out capture through excited or hydrogen-like states, other vibrations, Auger capture and light, so a real one can be far larger. The carrier is taken to be in its band, though many oxides trap holes by themselves. A host's atom between the sites, with an empty site beside it, has sometimes just swung aside by about 1 Å, with its bonds whole. A small v is a vacancy.", "notes_with_values_in_HSE06_unless_they_name_another_method": ["In this host HSE06 traps a hole with no defect, about 0.24 eV from its band's edge. So a defect binds one only by as much as its level is deeper than that.", "Some of these results are doubtful; see the notes after them."], "band_gap_eV": {"HSE06": 4.21, "DD-r²SCAN": 5.54, "HISS": 5.39, "r²SCAN": 3.02}, "level_above_valence_band_eV": {"HSE06": 3.45, "DD-r²SCAN": 4.27, "HISS": 4.18, "r²SCAN": 2.58}, "distance_between_the_minima_u½Å": {"HSE06": 2.82, "DD-r²SCAN": 2.7, "HISS": 2.72, "r²SCAN": 2.91}, "longest_move_of_an_atom_Å": {"HSE06": 0.39, "DD-r²SCAN": 0.37, "HISS": 0.37, "r²SCAN": 0.4}, "part_of_each_relaxation_energy_from_ions_beyond_the_cell_eV": 0.3, "states": [{"charge": 1, "net_spin_μB": 1, "structure_in_HSE06": "One F lies on a 3-fold site of O, with 2 Ga at 2.00 Å, 1 Ge at 2.19 Å and 1 O at 2.45 Å. One Ge lies on a 4-fold site of Ga, with 3 O at 1.80 to 1.81 Å and 1 F at 2.19 Å. Those two atoms are 2.19 Å apart.", "relaxation_energy_eV": {"HSE06": 1.39, "DD-r²SCAN": 1.47, "HISS": 1.55, "r²SCAN": 1.26}, "phonon_energy_meV": {"HSE06": 33, "DD-r²SCAN": 37, "HISS": 38, "r²SCAN": 30}, "Huang_Rhys_factor": {"HSE06": 36.0, "DD-r²SCAN": 36.0, "HISS": 37.0, "r²SCAN": 36.0}}, {"charge": 0, "net_spin_μB": 0, "structure_in_HSE06": "One F lies 0.57 Å from a 3-fold site of O, with 2 Ga at 1.94 Å, 3 O at 2.36 to 2.48 Å and 1 Ge at 2.39 Å. One Ge lies on a 4-fold site of Ga, with 3 O at 1.91 to 1.94 Å and 1 F at 2.39 Å. Those two atoms are 2.39 Å apart.", "relaxation_is_a_rough_one_from_an_extended_curve_in": "r²SCAN", "relaxation_energy_eV": {"HSE06": 1.07, "DD-r²SCAN": 1.25, "HISS": 1.37, "r²SCAN": 0.92}, "phonon_energy_meV": {"HSE06": 34, "DD-r²SCAN": 37, "HISS": 38, "r²SCAN": 30}, "Huang_Rhys_factor": {"HSE06": 27.0, "DD-r²SCAN": 30.0, "HISS": 32.0, "r²SCAN": 24.0}}], "electron_capture": {"reaction": "F_O–Ge_Ga(+1) + e⁻ → F_O–Ge_Ga(0)", "centre": "attractive", "energy_released_eV": {"HSE06": 0.75, "DD-r²SCAN": 1.27, "HISS": 1.21, "r²SCAN": 0.44}, "barrier_rests_on_an_extended_curve_in": "r²SCAN", "barrier_on_the_curves_eV": {"HSE06": 0.04, "DD-r²SCAN": 0.0, "HISS": 0.01, "r²SCAN": 0.08}, "Marcus's_barrier_eV": {"HSE06": 0.05, "DD-r²SCAN": 0.0, "HISS": 0.01, "r²SCAN": 0.1}, "absorbed_light_that_frees_the_carrier_eV": {"HSE06": 2.14, "DD-r²SCAN": 2.74, "HISS": 2.76, "r²SCAN": 1.71}, "doubts_on_the_cross_section": "A value over 1.6e-13 cm² passes what s-wave scattering allows at 300 K, so it only shows that the capture is very fast.", "direct_multiphonon_cross_section_at_300_K_cm²": {"HSE06": 9.9e-13, "DD-r²SCAN": 3e-12, "HISS": 2.2e-12, "r²SCAN": 1.9e-13}, "its_range_among_the_hybrids_in_decades": 0.5, "in_HSE06": {"coupling_eV_per_u½Å": 0.2, "coupling_taken_at": "F_O–Ge_Ga(0)", "Sommerfeld_factor_at_300_K": 7.7, "coefficient_at_300_K_cm³_per_s": 2.2e-05, "cross_section_cm²": {"150 K": 1.7e-12, "450 K": 7.3e-13}, "its_activation_energy_near_300_K_eV": -0.02}}, "hole_capture": {"reaction": "F_O–Ge_Ga(0) + h⁺ → F_O–Ge_Ga(+1)", "centre": "neutral", "energy_released_eV": {"HSE06": 3.45, "DD-r²SCAN": 4.27, "HISS": 4.18, "r²SCAN": 2.58}, "Marcus's_barrier_eV": {"HSE06": 1.0, "DD-r²SCAN": 1.55, "HISS": 1.27, "r²SCAN": 0.5}, "emitted_light_eV": {"HSE06": 2.06, "DD-r²SCAN": 2.8, "HISS": 2.63, "r²SCAN": 1.32}, "its_width_at_0_K_eV": {"HSE06": 0.58, "DD-r²SCAN": 0.6, "HISS": 0.62, "r²SCAN": 0.55}, "absorbed_light_that_frees_the_carrier_eV": {"DD-r²SCAN": 5.52}, "direct_multiphonon_cross_section_at_300_K_cm²": {"HSE06": 2.4e-24, "DD-r²SCAN": "under 1e-24", "HISS": "under 1e-24", "r²SCAN": 7.9e-20}, "in_HSE06": {"coupling_eV_per_u½Å": 0.0042, "coupling_taken_at": "F_O–Ge_Ga(+1)", "Sommerfeld_factor_at_300_K": 1.0, "coefficient_at_300_K_cm³_per_s": 1.5e-17, "cross_section_cm²": {"150 K": "under 1e-24", "450 K": 5.1e-23}, "its_activation_energy_near_300_K_eV": 0.17}}, "agreement_between_methods": {"the_level_lies": {"in the gap's upper half": "HSE06, DD-r²SCAN, HISS and r²SCAN"}, "the_lower_barrier_on_the_curves_is": {"the electron's": "HSE06, DD-r²SCAN, HISS and r²SCAN"}, "the_electron's_capture_is": {"not inverted": "HSE06, HISS and r²SCAN", "inverted": "DD-r²SCAN"}, "the_hole's_capture_is": {"inverted": "HSE06, DD-r²SCAN, HISS and r²SCAN"}, "range_of_λ_among_the_hybrids_as_percent_of_its_mean": 17}, "atoms_in_HSE06": {"orbital_that_takes_the_carrier": "By Löwdin's projections at x = 0.5 and one k-point, which can make like atoms differ, it has 43% on Ge1 (mostly s), 9% on O3 (mostly p), 8% on O2 (mostly p), 8% on O1 (mostly p) and 6% on F1 (mostly p), and 5% on the half of the atoms that is furthest from the defect.", "bonds_and_near_distances_that_change_most_Å_from_+1_to_0": ["F1–Ge1 2.189 → 2.395", "O3–Ge1 1.815 → 1.937", "O2–Ge1 1.799 → 1.911", "O1–Ge1 1.799 → 1.910", "Ga4–O2 1.998 → 1.907", "Ga3–O1 2.000 → 1.912"], "columns": "atom | place at x = 0, in Å from the defect's middle | move to x = 1, in Å | moments at x = 0 and 1, in μB | Bader charges likewise", "nearest_atoms": ["F1 | 0.20 0.00 1.08 | 0.31 -0.01 0.24 | 0.11 0.00 | -0.81 -0.82", "Ge1 | -0.20 0.00 -1.08 | -0.03 0.00 0.11 | 0.42 0.00 | 1.98 1.46", "O1 | -1.23 -1.46 -1.26 | -0.07 -0.06 -0.14 | 0.08 0.00 | -1.31 -1.34", "O2 | -1.24 1.46 -1.26 | -0.07 0.06 -0.15 | 0.08 0.00 | -1.31 -1.34", "O3 | 1.06 0.00 -2.38 | 0.01 0.00 -0.03 | 0.12 0.00 | -1.32 -1.35", "Ga1 | -0.21 1.61 2.18 | 0.04 -0.01 -0.01 | 0.01 0.00 | 2.07 2.07", "Ga2 | -0.21 -1.61 2.18 | 0.04 0.01 0.00 | 0.01 0.00 | 2.07 2.07", "O4 | -0.34 0.00 3.46 | 0.01 -0.01 0.05 | 0.01 0.00 | -1.34 -1.34", "Ga3 | -3.21 -1.51 -1.56 | 0.00 -0.01 -0.01 | 0.01 0.00 | 2.05 2.04", "Ga4 | -3.21 1.51 -1.56 | 0.00 0.01 -0.02 | 0.01 0.00 | 2.05 2.04"]}, "curves_in_HSE06": {"columns": "x | Q in u½Å | the cell's energy in eV above its own minimum, of F_O–Ge_Ga(+1) | of F_O–Ge_Ga(0). Brackets mark a point that the curve leaves out, as one charge's electrons are changing their state there or before it, and a dash one that wasn't obtained.", "points": ["-1.92 | -5.40 | 2.999 | –", "-1.31 | -3.69 | 1.325 | (2.354)", "-0.78 | -2.19 | 0.555 | (1.608)", "-0.36 | -1.01 | 0.131 | (1.168)", "0.00 | 0.00 | 0.000 | 0.774", "0.25 | 0.71 | 0.068 | 0.493", "0.50 | 1.41 | 0.273 | 0.242", "0.75 | 2.12 | 0.616 | 0.065", "1.00 | 2.82 | 1.093 | 0.000", "1.72 | 4.86 | 3.159 | 0.606", "2.10 | 5.91 | 4.534 | 1.397", "2.49 | 7.03 | (6.048) | 2.592"]}, "host_crystal": {"primitive_cell_Å": ["0.0000 3.0398 0.0000", "-1.3888 0.0000 5.6410", "6.1283 -1.5199 0.0022"], "supercell_matrix": [[-2, -2, -1], [-4, 1, 0], [1, -1, -2]], "nearest_image_Å": 12.6, "means_over_directions_in_r²SCAN": {"optical_permittivity": 3.78, "static_permittivity": 11.0, "mean_longitudinal_optical_phonon_meV": 80}, "masses_of_one_band_and_valley_in_HSE06": {"electron": {"density_of_states": 0.27, "harmonic_mean": 0.27}, "hole": {"density_of_states": 3.7, "harmonic_mean": 3.6}}}, "notes_on_the_results": {"notes_with_values_in_HSE06_unless_they_name_another_method": ["F_O–Ge_Ga(+1) is never the lowest charge (a negative U), by at least 0.25 eV: +2 and 0 are equal at 3.69 eV from the valence band's edge, though their lowest states and its own aren't all on one kind of site.", "In the search for starts this pair at +1 lay above its separated parts at every Fermi level, so there it isn't bound, and would last only while they can't move.", "When the lowest F_O–Ge_Ga(0) was given a hole, it relaxed to a state 0.35 eV above the lowest F_O–Ge_Ga(+1), which lies on site 1 of Ga's 2 kinds (4 O at a mean 1.84 Å in the crystal) and site 1 of O's 3 kinds (3 Ga at a mean 1.91 Å in the crystal)."]}, "run_times": ["HSE06 relaxation and search for lower electronic states in our DFT code, 4 runs (170 atoms): 21 to 35 s each on one H100.", "HSE06 in our DFT code: both charges' relaxations, the points of both curves, and the searches for lower electronic states (170 atoms): 265 s on one H100.", "HSE06 relaxation of the perfect supercell, and band edges in the primitive cell, in our DFT code (170 atoms): 19 s on one H200.", "HSE06 electron–phonon couplings with the band edges in our DFT code (170 atoms): 149 s on one H100.", "DD-r²SCAN in our DFT code: both charges' relaxations, the points of both curves, and the searches for lower electronic states (170 atoms): 259 s on one H100.", "DD-r²SCAN relaxation of the perfect supercell, and band edges in the primitive cell, in our DFT code (170 atoms): 23 s on one H200.", "HISS in our DFT code: both charges' relaxations, the points of both curves, and the searches for lower electronic states (170 atoms): 246 s on one H100.", "HISS relaxation of the perfect supercell, and band edges in the primitive cell, in our DFT code (170 atoms): 51 s on one H200.", "r²SCAN in our DFT code: both charges' relaxations, the points of both curves, and the searches for lower electronic states (170 atoms): 947 s on 32 vCPUs (Intel Xeon 6975P-C).", "r²SCAN relaxation of the perfect supercell, and band edges in the primitive cell, in our DFT code (170 atoms): 30 s on 32 vCPUs (AMD EPYC)."]}